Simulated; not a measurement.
{"formula": "Mg23Al30", "space_group": "R-3", "property": "surface energy and work function", "of": {"face": "(0 1 -1 2)", "terminations": ["Mg, with Al (out of MgAl) at 0.16 Å and Al at 0.33 Å beneath it as cut", "Mg (out of MgAl), with MgAl at 0.23 Å and Al at 0.44 Å beneath it as cut"]}, "method": {"name": "r²SCAN on a slab", "program": "dft", "known_error": "In our r²SCAN tests, work functions were 0.2 eV too low on average and up to 0.7 (37 faces of 16 crystals), and five elements' mean surface energies within 21% of measurement; compounds' are untested."}, "notes": ["The surface stress is rough: in our test on one face of a metal, it went from 0.8 to 1.9 N/m with the mesh and the thickness.", "The cut isn't flat, but goes round some atoms.", "The slab's two sides differ, so its energy and stress are their means, and any pair of numbers is in the order of the terminations.", "The slab is bare and stoichiometric. A learned potential (PET-OMat) chose its cut and starting positions, from which r²SCAN relaxed it, with its middle held. A reconstruction may have been missed, and no other thickness was tried."], "structure": {"cell": {"a": 12.675, "c": 21.542}, "sites": [["Mg", "3a", 0, 0, 0], ["Mg", "6c", 0, 0, 0.1639], ["Mg", "6c", 0, 0, 0.4231], ["Mg", "18f", 0.0294, 0.2609, 0.8183], ["Mg", "18f", 0.0438, 0.2628, 0.3753], ["Mg", "18f", 0.0647, 0.5078, 0.6268], ["Al", "18f", 0.0171, 0.1324, 0.7014], ["Al", "18f", 0.0328, 0.2199, 0.2287], ["Al", "18f", 0.0364, 0.2655, 0.6041], ["Al", "18f", 0.0722, 0.221, 0.0961], ["Al", "18f", 0.0889, 0.8519, 0.5016]], "relaxed_in": "r²SCAN", "starting_structure": "a calculated one from the Materials Project", "slab": {"atoms": 106, "thickness_A": 15.4, "surface_cell": {"a": 10.25, "b": 12.68, "gamma": 90.0}}}, "values": {"mean_surface_energy_J_per_m2": 0.85, "work_function_eV": [3.91, 3.78], "mean_tensile_surface_stress_averaged_over_directions_N_per_m": 1.0, "outer_atoms_move_out_from_slab_middle_A": [{"Mg": -0.37}, {"Mg": -0.25}]}, "ground_state": {"method": "r²SCAN", "program": "dft", "energy_above_hull_meV_per_atom": 1, "magnetic_order": "none"}, "notes_on_the_results": {"notes": ["The cut breaks 35.4 Mg–Al (2.81 to 3.24 Å), 10.0 Mg–Mg (3.08 to 3.53 Å) and 6.2 Al–Al (2.63 to 2.74 Å) bonds per nm², for the two new faces together.", "Another cut of this face gives 0.85 J/m², as the mean of its two sides."]}, "run_times": {"this_property": ["The learned potential PET-OMat, first guess at the structure, which DFT may not use (53 atoms): 11 s on 4 vCPUs (AMD EPYC).", "The learned potential PET-OMat, screening and relaxations of candidate slabs, 4 runs: from 72 s to 4.7 min (both of those: at most 112 atoms, 1 face) on 16 vCPUs, summing to 12 min.", "r²SCAN relaxation in a fixed cell, 6 runs (106 atoms, cell with vacuum): from 59 s (9 k-points, 4 steps) to 2.6 min (16 k-points, 4 steps) on 16 vCPUs (AMD EPYC), summing to 11 min.", "r²SCAN single point, 9 runs: from 34 s (53 atoms, 250 k-points) to 4.0 min (106 atoms, 36 k-points, cell with vacuum) on 16 vCPUs (AMD EPYC), summing to 21 min.", "Together these used 12 vCPU-hours.", "These runs were for 6 cuts of its faces together."]}}